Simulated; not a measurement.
{"series": "Hf0.5Zr0.5O2 with 1 Mg on cation sites and 1 anion vacancy, in a cell of 32 formula units, as a (001) film", "what_changes": "the strain", "about": "These values are gathered from the members' own records, and the series may have further members that aren't given here. A pair of members is compared in the methods that have both. The methods disagree on it if two put it in opposite orders, each by more than any stated margin, and it's otherwise too close to tell if one is within that margin. Signs are counted likewise. A percentage is null where the mean size is within the margin. Agreement between methods doesn't show that they're right.", "quantities": [{"quantity": "the monoclinic (P2₁/c) phase's energy over that of the polar phase in the film's named orientation, in meV per formula unit", "methods_and_checks": ["DFT, from structures that the learned potential PET-MAD proposed. Each semilocal functional has its own relaxations, and any other method is a single point on those of r²SCAN+rVV10. A film is a bulk cell, strained from its own composition's stress-free polar phase. This phase takes its lowest orientation on that plane in r²SCAN+rVV10, while the polar one that it's set against isn't turned. The other methods mostly keep that orientation, which needn't be their lowest. The nearest checks against measurements follow, for r²SCAN+rVV10. The tetragonal phase's energy over the monoclinic's at 0 K, against the heats of that change in hot HfO2 and ZrO2: 28% too high on 2 values (mark 30%); the change is 98% off. This missed our marks. Whether the dopants with which one lab found a high remanent polarisation (Y, La, Sr, Ba, Nd, Sm and Er) favour polar over monoclinic HfO2, at 6.25%, more than those with a low one (Al, Ga, In, Mg, Co and Ni): 42 of 42 pairs go the right way. This met our marks. The order within either group wasn't tested. Which way HfO2's phases move with more Y, Sr, Ba, Mg or Ce, against experiment: 5 of 6 go the right way. This met our marks. The wrong one is Mg's."], "members": [{"member": "-3%", "r²SCAN+rVV10": -27.0, "r²SCAN": -42.5, "PBEsol": -41.4, "LDA": -28.1, "HSE06": -49.0}, {"member": "-2%", "r²SCAN+rVV10": -26.9, "r²SCAN": -41.9, "PBEsol": -41.8, "LDA": -29.1, "HSE06": -49.1}, {"member": "-1%", "r²SCAN+rVV10": -28.9, "r²SCAN": -43.2, "PBEsol": -44.1, "LDA": -32.1, "HSE06": -51.0}, {"member": "0%", "r²SCAN+rVV10": -32.4, "r²SCAN": -45.9, "PBEsol": -48.0, "LDA": -37.0, "HSE06": -54.3}, {"member": "1%", "r²SCAN+rVV10": -36.8, "r²SCAN": -49.0, "PBEsol": -52.8, "LDA": -43.0, "HSE06": -58.1}, {"member": "2%", "r²SCAN+rVV10": -69.4, "r²SCAN": -85.1, "PBEsol": -85.1, "LDA": -74.6, "HSE06": -94.7}, {"member": "3%", "note": "The polar phase isn't kept in r²SCAN.", "r²SCAN+rVV10": -101.5, "PBEsol": -116.3, "LDA": -109.1, "HSE06": -123.2}], "agreement": {"margin": 2.0, "all methods": {"on_each_member's_sign": {"agree": 7, "disagree": 0}, "on_each_pair's_order": {"agree": 18, "disagree": 0, "too_close_to_tell": 3}}, "PBEsol against r²SCAN+rVV10": {"on_each_member's_sign": {"agree": 7, "disagree": 0}, "on_each_pair's_order": {"agree": 18, "disagree": 0, "too_close_to_tell": 3}, "mean_difference": -15.2, "mean_absolute_difference_as_percent_of_the_mean_size": 33.0, "mean_absolute_difference_in_changes_between_members_as_percent_of_their_mean_size": 2.3}, "LDA against r²SCAN+rVV10": {"on_each_member's_sign": {"agree": 7, "disagree": 0}, "on_each_pair's_order": {"agree": 18, "disagree": 0, "too_close_to_tell": 3}, "mean_difference": -4.3, "mean_absolute_difference_as_percent_of_the_mean_size": 9.3, "mean_absolute_difference_in_changes_between_members_as_percent_of_their_mean_size": 9.3}, "HSE06 against r²SCAN+rVV10": {"on_each_member's_sign": {"agree": 7, "disagree": 0}, "on_each_pair's_order": {"agree": 18, "disagree": 0, "too_close_to_tell": 3}, "mean_difference": -22.4, "mean_absolute_difference_as_percent_of_the_mean_size": 48.5, "mean_absolute_difference_in_changes_between_members_as_percent_of_their_mean_size": 4.2}, "r²SCAN against r²SCAN+rVV10": {"on_each_member's_sign": {"agree": 6, "disagree": 0}, "on_each_pair's_order": {"agree": 12, "disagree": 0, "too_close_to_tell": 3}, "mean_difference": -14.4, "mean_absolute_difference_as_percent_of_the_mean_size": 38.9, "mean_absolute_difference_in_changes_between_members_as_percent_of_their_mean_size": 9.9}}}, {"quantity": "the tetragonal (P4₂/nmc) phase's energy over that of the polar phase in the film's named orientation, in meV per formula unit", "methods_and_checks": ["DFT, from structures that the learned potential PET-MAD proposed. Each semilocal functional has its own relaxations, and any other method is a single point on those of r²SCAN+rVV10. A film is a bulk cell, strained from its own composition's stress-free polar phase. This phase takes its lowest orientation on that plane in r²SCAN+rVV10, while the polar one that it's set against isn't turned. The other methods mostly keep that orientation, which needn't be their lowest. The nearest checks against measurements follow, for r²SCAN+rVV10. The tetragonal phase's energy over the monoclinic's at 0 K, against the heats of that change in hot HfO2 and ZrO2: 28% too high on 2 values (mark 30%); the change is 98% off. This missed our marks. Whether the dopants with which one lab found a high remanent polarisation (Y, La, Sr, Ba, Nd, Sm and Er) favour polar over monoclinic HfO2, at 6.25%, more than those with a low one (Al, Ga, In, Mg, Co and Ni): 42 of 42 pairs go the right way. This met our marks. The order within either group wasn't tested. Which way HfO2's phases move with more Y, Sr, Ba, Mg or Ce, against experiment: 5 of 6 go the right way. This met our marks. The wrong one is Mg's."], "members": [{"member": "-3%", "r²SCAN+rVV10": 4.0, "r²SCAN": 8.6, "PBEsol": 2.6, "LDA": -12.5, "HSE06": 1.3}, {"member": "-2%", "note": "Its own record lists a doubt. Of the Hf and Zr that could have eight bonds in the tetragonal cell, fewer keep them in r²SCAN (55%) than in r²SCAN+rVV10 (100%). So that cell has distorted there, and part of the difference between the functionals is one of structure.", "r²SCAN+rVV10": 29.7, "PBEsol": 27.1, "LDA": 12.7, "HSE06": 27.8}, {"member": "-1%", "r²SCAN+rVV10": 38.3, "r²SCAN": 42.4, "PBEsol": 35.7, "LDA": 23.2, "HSE06": 38.8}, {"member": "0%", "r²SCAN+rVV10": 43.5, "r²SCAN": 45.4, "PBEsol": 41.8, "LDA": 33.6, "HSE06": 44.0}, {"member": "1%", "note": "Its own record lists a doubt. The cell that is listed as tetragonal is so only on average. It has distorted with the cell's own period, and only 55% of the Hf and Zr that could have eight bonds keep them. An undistorted tetragonal phase would lie higher.", "r²SCAN+rVV10": 44.8, "r²SCAN": 44.8, "PBEsol": 43.1, "LDA": 40.1, "HSE06": 44.5}, {"member": "2%", "note": "No value, as the tetragonal phase relaxed to a structure nearer to the monoclinic phase."}, {"member": "3%", "note": "No value, as the tetragonal phase relaxed to a structure nearer to the monoclinic phase."}]}, {"quantity": "the best-oriented polar phase's energy over that of the polar phase in the film's named orientation, in meV per formula unit", "methods_and_checks": ["DFT, from structures that the learned potential PET-MAD proposed. Each semilocal functional has its own relaxations, and any other method is a single point on those of r²SCAN+rVV10. A film is a bulk cell, strained from its own composition's stress-free polar phase. This phase takes its lowest orientation on that plane in r²SCAN+rVV10, while the polar one that it's set against isn't turned. The other methods mostly keep that orientation, which needn't be their lowest. The nearest checks against measurements follow, for r²SCAN+rVV10. The tetragonal phase's energy over the monoclinic's at 0 K, against the heats of that change in hot HfO2 and ZrO2: 28% too high on 2 values (mark 30%); the change is 98% off. This missed our marks. Whether the dopants with which one lab found a high remanent polarisation (Y, La, Sr, Ba, Nd, Sm and Er) favour polar over monoclinic HfO2, at 6.25%, more than those with a low one (Al, Ga, In, Mg, Co and Ni): 42 of 42 pairs go the right way. This met our marks. The order within either group wasn't tested. Which way HfO2's phases move with more Y, Sr, Ba, Mg or Ce, against experiment: 5 of 6 go the right way. This met our marks. The wrong one is Mg's."], "members": [{"member": "-3%", "r²SCAN+rVV10": -61.9, "r²SCAN": -59.4, "PBEsol": -58.8, "LDA": -61.8, "HSE06": -63.6}, {"member": "-2%", "r²SCAN+rVV10": -25.1, "r²SCAN": -23.7, "PBEsol": -23.9, "LDA": -25.5, "HSE06": -28.2}, {"member": "-1%", "r²SCAN+rVV10": 0.0, "r²SCAN": 0.0, "PBEsol": 0.0, "LDA": 0.0, "HSE06": 0.0}, {"member": "0%", "r²SCAN+rVV10": 0.0, "r²SCAN": 0.0, "PBEsol": 0.0, "LDA": 0.0, "HSE06": 0.0}, {"member": "1%", "r²SCAN+rVV10": -5.6, "r²SCAN": -5.5, "PBEsol": -5.3, "LDA": -5.3, "HSE06": -4.4}, {"member": "2%", "r²SCAN+rVV10": -14.5, "r²SCAN": -14.3, "PBEsol": -13.4, "LDA": -13.3, "HSE06": -13.0}, {"member": "3%", "note": "The polar phase isn't kept in r²SCAN.", "r²SCAN+rVV10": -24.5, "PBEsol": -22.6, "LDA": -22.8, "HSE06": -22.9}], "agreement": {"margin": 2.0, "all methods": {"on_each_member's_sign": {"agree": 5, "disagree": 0, "too_close_to_tell": 2}, "on_each_pair's_order": {"agree": 19, "disagree": 0, "too_close_to_tell": 2}}, "PBEsol against r²SCAN+rVV10": {"on_each_member's_sign": {"agree": 5, "disagree": 0, "too_close_to_tell": 2}, "on_each_pair's_order": {"agree": 19, "disagree": 0, "too_close_to_tell": 2}, "mean_difference": 1.09, "mean_absolute_difference_as_percent_of_the_mean_size": 5.8, "mean_absolute_difference_in_changes_between_members_as_percent_of_their_mean_size": 5.5}, "LDA against r²SCAN+rVV10": {"on_each_member's_sign": {"agree": 5, "disagree": 0, "too_close_to_tell": 2}, "on_each_pair's_order": {"agree": 19, "disagree": 0, "too_close_to_tell": 2}, "mean_difference": 0.414, "mean_absolute_difference_as_percent_of_the_mean_size": 2.8, "mean_absolute_difference_in_changes_between_members_as_percent_of_their_mean_size": 3.5}, "HSE06 against r²SCAN+rVV10": {"on_each_member's_sign": {"agree": 5, "disagree": 0, "too_close_to_tell": 2}, "on_each_pair's_order": {"agree": 19, "disagree": 0, "too_close_to_tell": 2}, "mean_difference": -0.0714, "mean_absolute_difference_as_percent_of_the_mean_size": 6.9, "mean_absolute_difference_in_changes_between_members_as_percent_of_their_mean_size": 8.5}, "r²SCAN against r²SCAN+rVV10": {"on_each_member's_sign": {"agree": 4, "disagree": 0, "too_close_to_tell": 2}, "on_each_pair's_order": {"agree": 14, "disagree": 0, "too_close_to_tell": 1}, "mean_difference": 0.7, "mean_absolute_difference_as_percent_of_the_mean_size": 3.9, "mean_absolute_difference_in_changes_between_members_as_percent_of_their_mean_size": 4.3}}}, {"quantity": "the polar phase's gap, in eV", "methods_and_checks": ["DFT, from structures that the learned potential PET-MAD proposed. Each semilocal functional has its own relaxations, and any other method is a single point on those of r²SCAN+rVV10. A film is a bulk cell, strained from its own composition's stress-free polar phase. The gap counts a defect's level. The nearest checks against measurements follow. The HSE06 gap, against a film of Hf0.5Zr0.5O2: 6% too high on 1 value (mark 10%). This met our marks."], "members": [{"member": "-3%", "r²SCAN+rVV10": 4.17, "r²SCAN": 4.23, "PBEsol": 3.71, "LDA": 3.68, "HSE06": 5.32}, {"member": "-2%", "r²SCAN+rVV10": 4.16, "r²SCAN": 4.22, "PBEsol": 3.71, "LDA": 3.69, "HSE06": 5.31}, {"member": "-1%", "r²SCAN+rVV10": 4.13, "r²SCAN": 4.19, "PBEsol": 3.69, "LDA": 3.67, "HSE06": 5.28}, {"member": "0%", "r²SCAN+rVV10": 4.1, "r²SCAN": 4.17, "PBEsol": 3.67, "LDA": 3.65, "HSE06": 5.26}, {"member": "1%", "r²SCAN+rVV10": 4.07, "r²SCAN": 4.14, "PBEsol": 3.66, "LDA": 3.63, "HSE06": 5.23}, {"member": "2%", "r²SCAN+rVV10": 4.05, "r²SCAN": 4.14, "PBEsol": 3.65, "LDA": 3.6, "HSE06": 5.21}, {"member": "3%", "note": "The polar phase isn't kept in r²SCAN.", "r²SCAN+rVV10": 4.05, "PBEsol": 3.66, "LDA": 3.59, "HSE06": 5.22}], "agreement": {"margin": 0.03, "all methods": {"on_each_member's_sign": {"agree": 7, "disagree": 0}, "on_each_pair's_order": {"agree": 8, "disagree": 0, "too_close_to_tell": 13}}, "PBEsol against r²SCAN+rVV10": {"on_each_member's_sign": {"agree": 7, "disagree": 0}, "on_each_pair's_order": {"agree": 9, "disagree": 0, "too_close_to_tell": 12}, "mean_difference": -0.426, "mean_absolute_difference_as_percent_of_the_mean_size": 10.4, "mean_absolute_difference_in_changes_between_members_as_percent_of_their_mean_size": 53.1}, "LDA against r²SCAN+rVV10": {"on_each_member's_sign": {"agree": 7, "disagree": 0}, "on_each_pair's_order": {"agree": 12, "disagree": 0, "too_close_to_tell": 9}, "mean_difference": -0.46, "mean_absolute_difference_as_percent_of_the_mean_size": 11.2, "mean_absolute_difference_in_changes_between_members_as_percent_of_their_mean_size": 31.2}, "HSE06 against r²SCAN+rVV10": {"on_each_member's_sign": {"agree": 7, "disagree": 0}, "on_each_pair's_order": {"agree": 14, "disagree": 0, "too_close_to_tell": 7}, "mean_difference": 1.16, "mean_absolute_difference_as_percent_of_the_mean_size": 28.2, "mean_absolute_difference_in_changes_between_members_as_percent_of_their_mean_size": 14.1}, "r²SCAN against r²SCAN+rVV10": {"on_each_member's_sign": {"agree": 6, "disagree": 0}, "on_each_pair's_order": {"agree": 9, "disagree": 0, "too_close_to_tell": 6}, "mean_difference": 0.0683, "mean_absolute_difference_as_percent_of_the_mean_size": 1.7, "mean_absolute_difference_in_changes_between_members_as_percent_of_their_mean_size": 21.1}}}, {"quantity": "the barrier to uniform reversal by the tetragonal structure, in meV per formula unit", "methods_and_checks": ["DFT, from structures that the learned potential PET-MAD proposed. Each semilocal functional has its own relaxations, and any other method is a single point on those of r²SCAN+rVV10. A film is a bulk cell, strained from its own composition's stress-free polar phase. A barrier is its top over the starting state, so it leaves out the larger climb from any lower structure on the way. Barriers have no measured values. The nearest checks against measurements follow, for r²SCAN+rVV10. The steepest slope of a uniform reversal's energy against its polarisation, on the route where it's least, against the coercive fields along c of (111) HfO2 films with Ce, Y or Zr: 7.7 times as large on 5 values (mark 50%). This missed our marks. Films switch by nuclei and moving walls."], "members": [{"member": "-3%", "r²SCAN+rVV10": 53.5, "r²SCAN": 54.1, "PBEsol": 48.4, "LDA": 42.6, "HSE06": 48.4}, {"member": "-2%", "r²SCAN+rVV10": 51.4, "r²SCAN": 52.6, "PBEsol": 47.3, "LDA": 42.1, "HSE06": 47.5}, {"member": "-1%", "r²SCAN+rVV10": 51.0, "r²SCAN": 52.2, "PBEsol": 47.9, "LDA": 43.4, "HSE06": 48.1}, {"member": "0%", "r²SCAN+rVV10": 51.3, "r²SCAN": 50.3, "PBEsol": 48.9, "LDA": 45.9, "HSE06": 48.6}, {"member": "1%", "note": "Its own record lists a doubt. In LDA the band by the tetragonal structure settled on another way than in r²SCAN+rVV10, so its top (46.9 meV per formula unit) isn't counted as this route's barrier.", "r²SCAN+rVV10": 49.2, "r²SCAN": 50.0, "PBEsol": 48.4, "HSE06": 48.3}, {"member": "2%", "note": "Its own record lists a doubt. In r²SCAN the band by the tetragonal structure doubles back, so its top (45.7 meV per formula unit) isn't counted as this route's barrier. In PBEsol the band by the tetragonal structure settled on another way than in r²SCAN+rVV10, so its top (48.7 meV per formula unit) isn't counted as this route's barrier. In LDA the band by the tetragonal structure falls into another phase, and has its top between two forms of that, so its top (48.9 meV per formula unit) isn't counted as this route's barrier.", "r²SCAN+rVV10": 49.3, "HSE06": 50.6}, {"member": "3%", "note": "No value, for a reason that its own record gives."}], "agreement": {"margin": 2.0, "all methods": {"on_each_member's_sign": {"agree": 6, "disagree": 0}, "on_each_pair's_order": {"agree": 0, "disagree": 4, "too_close_to_tell": 11}}, "HSE06 against r²SCAN+rVV10": {"on_each_member's_sign": {"agree": 6, "disagree": 0}, "on_each_pair's_order": {"agree": 0, "disagree": 2, "too_close_to_tell": 13}, "mean_difference": -2.37, "mean_absolute_difference_as_percent_of_the_mean_size": 5.5, "mean_absolute_difference_in_changes_between_members_as_percent_of_their_mean_size": null}, "r²SCAN against r²SCAN+rVV10": {"on_each_member's_sign": {"agree": 5, "disagree": 0}, "on_each_pair's_order": {"agree": 3, "disagree": 0, "too_close_to_tell": 7}, "mean_difference": 0.56, "mean_absolute_difference_as_percent_of_the_mean_size": 1.9, "mean_absolute_difference_in_changes_between_members_as_percent_of_their_mean_size": null}, "PBEsol against r²SCAN+rVV10": {"on_each_member's_sign": {"agree": 5, "disagree": 0}, "on_each_pair's_order": {"agree": 0, "disagree": 0, "too_close_to_tell": 10}, "mean_difference": -3.1, "mean_absolute_difference_as_percent_of_the_mean_size": 6.0, "mean_absolute_difference_in_changes_between_members_as_percent_of_their_mean_size": null}, "LDA against r²SCAN+rVV10": {"on_each_member's_sign": {"agree": 4, "disagree": 0}, "on_each_pair's_order": {"agree": 0, "disagree": 1, "too_close_to_tell": 5}, "mean_difference": -8.3, "mean_absolute_difference_as_percent_of_the_mean_size": 16.0, "mean_absolute_difference_in_changes_between_members_as_percent_of_their_mean_size": null}}}, {"quantity": "the barrier to uniform reversal across the cation planes, in meV per formula unit", "methods_and_checks": ["DFT, from structures that the learned potential PET-MAD proposed. Each semilocal functional has its own relaxations, and any other method is a single point on those of r²SCAN+rVV10. A film is a bulk cell, strained from its own composition's stress-free polar phase. A barrier is its top over the starting state, so it leaves out the larger climb from any lower structure on the way. Barriers have no measured values. The nearest checks against measurements follow, for r²SCAN+rVV10. The steepest slope of a uniform reversal's energy against its polarisation, on the route where it's least, against the coercive fields along c of (111) HfO2 films with Ce, Y or Zr: 7.7 times as large on 5 values (mark 50%). This missed our marks. Films switch by nuclei and moving walls."], "members": [{"member": "-3%", "r²SCAN+rVV10": 104.7, "r²SCAN": 115.1, "PBEsol": 101.9, "LDA": 101.0, "HSE06": 120.5}, {"member": "-2%", "r²SCAN+rVV10": 128.9, "r²SCAN": 138.6, "PBEsol": 127.7, "LDA": 127.1, "HSE06": 149.4}, {"member": "-1%", "r²SCAN+rVV10": 142.4, "r²SCAN": 152.1, "PBEsol": 143.1, "LDA": 140.6, "HSE06": 166.7}, {"member": "0%", "r²SCAN+rVV10": 145.9, "r²SCAN": 157.2, "PBEsol": 148.3, "LDA": 146.2, "HSE06": 173.3}, {"member": "1%", "r²SCAN+rVV10": 147.5, "r²SCAN": 161.5, "PBEsol": 149.2, "LDA": 143.1, "HSE06": 178.3}, {"member": "2%", "r²SCAN+rVV10": 150.1, "r²SCAN": 167.5, "PBEsol": 150.8, "LDA": 140.1, "HSE06": 184.9}, {"member": "3%", "note": "The polar phase isn't kept in r²SCAN.", "r²SCAN+rVV10": 156.0, "PBEsol": 155.5, "LDA": 139.0, "HSE06": 195.5}], "agreement": {"margin": 2.0, "all methods": {"on_each_member's_sign": {"agree": 7, "disagree": 0}, "on_each_pair's_order": {"agree": 13, "disagree": 5, "too_close_to_tell": 3}}, "PBEsol against r²SCAN+rVV10": {"on_each_member's_sign": {"agree": 7, "disagree": 0}, "on_each_pair's_order": {"agree": 19, "disagree": 0, "too_close_to_tell": 2}, "mean_difference": 0.143, "mean_absolute_difference_as_percent_of_the_mean_size": 1.0, "mean_absolute_difference_in_changes_between_members_as_percent_of_their_mean_size": 11.2}, "LDA against r²SCAN+rVV10": {"on_each_member's_sign": {"agree": 7, "disagree": 0}, "on_each_pair's_order": {"agree": 13, "disagree": 4, "too_close_to_tell": 4}, "mean_difference": -5.49, "mean_absolute_difference_as_percent_of_the_mean_size": 4.0, "mean_absolute_difference_in_changes_between_members_as_percent_of_their_mean_size": 35.2}, "HSE06 against r²SCAN+rVV10": {"on_each_member's_sign": {"agree": 7, "disagree": 0}, "on_each_pair's_order": {"agree": 20, "disagree": 0, "too_close_to_tell": 1}, "mean_difference": 27.6, "mean_absolute_difference_as_percent_of_the_mean_size": 19.8, "mean_absolute_difference_in_changes_between_members_as_percent_of_their_mean_size": 52.7}, "r²SCAN against r²SCAN+rVV10": {"on_each_member's_sign": {"agree": 6, "disagree": 0}, "on_each_pair's_order": {"agree": 14, "disagree": 0, "too_close_to_tell": 1}, "mean_difference": 12.1, "mean_absolute_difference_as_percent_of_the_mean_size": 8.8, "mean_absolute_difference_in_changes_between_members_as_percent_of_their_mean_size": 18.3}}}, {"quantity": "the barrier on the lowest free path found, in meV per formula unit", "methods_and_checks": ["DFT, from structures that the learned potential PET-MAD proposed. Each semilocal functional has its own relaxations, and any other method is a single point on those of r²SCAN+rVV10. A film is a bulk cell, strained from its own composition's stress-free polar phase. A barrier is its top over the starting state, so it leaves out the larger climb from any lower structure on the way. On a free path the rows of atoms needn't reverse in step, so its barrier depends on the cell's size. The main method is r²SCAN+rVV10. The other methods have only the saddle that is highest in the main one. Barriers have no measured values. The nearest checks against measurements follow, for r²SCAN+rVV10. The steepest slope of a uniform reversal's energy against its polarisation, on the route where it's least, against the coercive fields along c of (111) HfO2 films with Ce, Y or Zr: 7.7 times as large on 5 values (mark 50%). This missed our marks. Films switch by nuclei and moving walls."], "members": [{"member": "-3%", "note": "Its own record lists a doubt. In PET-MAD the free path passes through a structure 41 meV per formula unit below both polar states. The barrier that is given counts from the start, and the climb out of that structure is larger.", "r²SCAN+rVV10": 26.0, "r²SCAN": 26.5, "PBEsol": 25.3, "LDA": 27.6, "HSE06": 28.9}, {"member": "-2%", "note": "Its own record lists a doubt. In PET-MAD the free path passes through a structure 40 meV per formula unit below both polar states. The barrier that is given counts from the start, and the climb out of that structure is larger.", "r²SCAN+rVV10": 29.3, "r²SCAN": 29.9, "PBEsol": 28.3, "LDA": 30.4}, {"member": "-1%", "note": "Its own record lists a doubt. In PET-MAD the free path passes through a structure 42 meV per formula unit below both polar states. The barrier that is given counts from the start, and the climb out of that structure is larger.", "r²SCAN+rVV10": 31.8, "r²SCAN": 32.7, "PBEsol": 30.6, "LDA": 32.2, "HSE06": 35.4}, {"member": "0%", "note": "Its own record lists a doubt. In PET-MAD the free path passes through a structure 45 meV per formula unit below both polar states. The barrier that is given counts from the start, and the climb out of that structure is larger.", "r²SCAN+rVV10": 32.4, "r²SCAN": 32.7, "PBEsol": 29.8, "HSE06": 34.4}, {"member": "1%", "note": "Its own record lists a doubt. In PET-MAD the free path passes through a structure 41 meV per formula unit below both polar states. The barrier that is given counts from the start, and the climb out of that structure is larger. The structure found as the free path's top lies no higher than an end of its path in r²SCAN (9.8 meV per formula unit), PBEsol (12.4 meV per formula unit) and HSE06 (4.9 meV per formula unit), so it's no top there, and isn't given as a barrier. The free path's top lies at 1.07 eV a cell in PET-MAD and 0.71 in r²SCAN+rVV10, where an atom has moved 0.65 Å from the path. So the search is a poor guide here, and it wasn't tested that this saddle still joins the two states.", "r²SCAN+rVV10": 22.1, "LDA": 24.6}, {"member": "2%", "note": "Its rows are in step at its top. Its own record lists a doubt. In PET-MAD the free path passes through a structure 73 meV per formula unit below both polar states. The barrier that is given counts from the start, and the climb out of that structure is larger. The structure found as the free path's top lies no higher than an end of its path in HSE06 (10.3 meV per formula unit), so it's no top there, and isn't given as a barrier.", "r²SCAN+rVV10": 16.6, "r²SCAN": 11.7, "PBEsol": 15.3, "LDA": 22.8}, {"member": "3%", "note": "The polar phase isn't kept in r²SCAN. Its rows are in step at its top. Its own record lists a doubt. In PBEsol no saddle was found near the free path's top, so it has no value there. In PET-MAD the free path passes through a structure 105 meV per formula unit below both polar states. The barrier that is given counts from the start, and the climb out of that structure is larger. The structure found as the free path's top lies no higher than an end of its path in HSE06 (3.8 meV per formula unit), so it's no top there, and isn't given as a barrier.", "r²SCAN+rVV10": 7.4, "LDA": 13.0}]}, {"quantity": "the polarisation that reverses by the tetragonal structure, in μC/cm²", "methods_and_checks": ["DFT, from structures that the learned potential PET-MAD proposed. Each semilocal functional has its own relaxations, and any other method is a single point on those of r²SCAN+rVV10. A film is a bulk cell, strained from its own composition's stress-free polar phase. The nearest checks against measurements follow, for r²SCAN+rVV10. The polarisation by the tetragonal route, against spontaneous ones inferred from Y-doped HfO2 films: 12% off on 3 values (mark 20%). This met our marks. That polarisation, against √3 times the remanent one of (111) HfO2 films with Ce, Y or Zr: 2.1 times as large on 5 values (mark 20%); the changes are 46% off; 2 of 2 go the right way. This missed our marks. A remanent value counts only the part of a film that is polar and switches."], "members": [{"member": "-3%", "r²SCAN+rVV10": 58.5, "r²SCAN": 57.4, "PBEsol": 58.8, "LDA": 59.4}, {"member": "-2%", "r²SCAN+rVV10": 55.5, "r²SCAN": 54.3, "PBEsol": 55.9, "LDA": 56.8}, {"member": "-1%", "r²SCAN+rVV10": 52.6, "r²SCAN": 51.2, "PBEsol": 53.2, "LDA": 54.6}, {"member": "0%", "r²SCAN+rVV10": 49.7, "r²SCAN": 48.0, "PBEsol": 50.3, "LDA": 52.2}, {"member": "1%", "r²SCAN+rVV10": 46.4, "r²SCAN": 44.3, "PBEsol": 47.1, "LDA": 49.6}, {"member": "2%", "r²SCAN+rVV10": 42.5, "r²SCAN": 39.8, "PBEsol": 43.4, "LDA": 46.6}, {"member": "3%", "note": "The polar phase isn't kept in r²SCAN.", "r²SCAN+rVV10": 37.5, "PBEsol": 38.5, "LDA": 43.0}], "agreement": {"margin": 0.3, "all methods": {"on_each_member's_sign": {"agree": 7, "disagree": 0}, "on_each_pair's_order": {"agree": 21, "disagree": 0}}, "PBEsol against r²SCAN+rVV10": {"on_each_member's_sign": {"agree": 7, "disagree": 0}, "on_each_pair's_order": {"agree": 21, "disagree": 0}, "mean_difference": 0.643, "mean_absolute_difference_as_percent_of_the_mean_size": 1.3, "mean_absolute_difference_in_changes_between_members_as_percent_of_their_mean_size": 3.4}, "LDA against r²SCAN+rVV10": {"on_each_member's_sign": {"agree": 7, "disagree": 0}, "on_each_pair's_order": {"agree": 21, "disagree": 0}, "mean_difference": 2.79, "mean_absolute_difference_as_percent_of_the_mean_size": 5.7, "mean_absolute_difference_in_changes_between_members_as_percent_of_their_mean_size": 21.6}, "r²SCAN against r²SCAN+rVV10": {"on_each_member's_sign": {"agree": 6, "disagree": 0}, "on_each_pair's_order": {"agree": 15, "disagree": 0}, "mean_difference": -1.7, "mean_absolute_difference_as_percent_of_the_mean_size": 3.3, "mean_absolute_difference_in_changes_between_members_as_percent_of_their_mean_size": 10.0}}}, {"quantity": "the polarisation that reverses across the cation planes, in μC/cm²", "methods_and_checks": ["DFT, from structures that the learned potential PET-MAD proposed. Each semilocal functional has its own relaxations, and any other method is a single point on those of r²SCAN+rVV10. A film is a bulk cell, strained from its own composition's stress-free polar phase. The nearest checks against measurements follow, for r²SCAN+rVV10. The polarisation by the tetragonal route, against spontaneous ones inferred from Y-doped HfO2 films: 12% off on 3 values (mark 20%). This met our marks. That polarisation, against √3 times the remanent one of (111) HfO2 films with Ce, Y or Zr: 2.1 times as large on 5 values (mark 20%); the changes are 46% off; 2 of 2 go the right way. This missed our marks. A remanent value counts only the part of a film that is polar and switches."], "members": [{"member": "-3%", "r²SCAN+rVV10": 64.5, "r²SCAN": 65.0, "PBEsol": 64.7, "LDA": 66.1}, {"member": "-2%", "r²SCAN+rVV10": 65.1, "r²SCAN": 65.8, "PBEsol": 65.1, "LDA": 66.1}, {"member": "-1%", "r²SCAN+rVV10": 65.6, "r²SCAN": 66.5, "PBEsol": 65.4, "LDA": 65.9}, {"member": "0%", "r²SCAN+rVV10": 66.3, "r²SCAN": 67.5, "PBEsol": 66.0, "LDA": 66.0}, {"member": "1%", "r²SCAN+rVV10": 67.4, "r²SCAN": 69.0, "PBEsol": 67.0, "LDA": 66.4}, {"member": "2%", "r²SCAN+rVV10": 69.3, "r²SCAN": 71.4, "PBEsol": 68.7, "LDA": 67.3}, {"member": "3%", "note": "The polar phase isn't kept in r²SCAN.", "r²SCAN+rVV10": 72.1, "PBEsol": 71.6, "LDA": 68.8}], "agreement": {"margin": 0.3, "all methods": {"on_each_member's_sign": {"agree": 7, "disagree": 0}, "on_each_pair's_order": {"agree": 13, "disagree": 0, "too_close_to_tell": 8}}, "PBEsol against r²SCAN+rVV10": {"on_each_member's_sign": {"agree": 7, "disagree": 0}, "on_each_pair's_order": {"agree": 20, "disagree": 0, "too_close_to_tell": 1}, "mean_difference": -0.257, "mean_absolute_difference_as_percent_of_the_mean_size": 0.5, "mean_absolute_difference_in_changes_between_members_as_percent_of_their_mean_size": 10.9}, "LDA against r²SCAN+rVV10": {"on_each_member's_sign": {"agree": 7, "disagree": 0}, "on_each_pair's_order": {"agree": 13, "disagree": 0, "too_close_to_tell": 8}, "mean_difference": -0.529, "mean_absolute_difference_as_percent_of_the_mean_size": 2.0, "mean_absolute_difference_in_changes_between_members_as_percent_of_their_mean_size": 66.7}, "r²SCAN against r²SCAN+rVV10": {"on_each_member's_sign": {"agree": 6, "disagree": 0}, "on_each_pair's_order": {"agree": 15, "disagree": 0}, "mean_difference": 1.17, "mean_absolute_difference_as_percent_of_the_mean_size": 1.8, "mean_absolute_difference_in_changes_between_members_as_percent_of_their_mean_size": 34.8}}}]}